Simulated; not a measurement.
{"conductor": "Cu (fcc)", "boundary": "Σ7 (111) twist boundary", "disorientation_deg": 38.2, "guest": "Ti", "series": ["The resistance that guests add to the Σ7 (111) twist boundary of Cu (fcc)", "The resistance that Ti adds to conductors' grain boundaries"], "method": "Landauer transmission at zero bias between two semi-infinite perfect crystals, from plane-wave PAW DFT in our DFT code, in r²SCAN, PBEsol and LAK (the meta-GGA of Lebeda, Aschebrock and Kümmel), all on one structure. The junction's potential comes from a slab of 161 atoms, with about 15 Å or more of each crystal, k-points that span 38 Å or more, a Gaussian smearing of 0.1 eV and no search for lower electronic states. Each crystal's potential comes from a bulk run of its own. The plane waves fade out smoothly around 450 eV in r²SCAN, 360 eV in PBEsol and 570 eV in LAK. The conductance per area, G, is averaged over the electrons' energies at 300 K, with the atoms at rest, and is summed over 452 inequivalent k-points in r²SCAN, which the program refined. With G₁ and G₂ the perfect crystals' ballistic conductances, the specific resistance is 1/G − (1/G₁ + 1/G₂)/2, a formula that takes the arriving electrons' directions to be randomised. 1 fΩ m² is 10⁻¹⁵ Ω m². Those sizes and methods are of the cell with 2.58 guests per nm². The clean boundary has the same cutoffs, in its own repeat.", "structure_found_by": "The clean boundary is flat, ordered and at 0 K. 3,445 trials on interatomic potentials, ranked by the learned potential PET-MAD, proposed its forms. r²SCAN relaxed the best in a periodic bicrystal, whose boundaries are about 14 Å apart, and this is the lowest that ended soundly, or the simplest that ties with it. It was then set between two perfect crystals at r²SCAN's lattice, which were held at the offset of that bicrystal's grains, and r²SCAN relaxed the 19 Å between them again, in a slab with about 7 Å or more of each. At 0.86 guests per nm², a learned potential proposed the guest's sites, r²SCAN relaxed 17 of them, and the lowest sound one was taken. Each denser cell starts from that site in a smaller repeat, with no new search, so it needn't be the lowest form at its coverage, and whether it would form wasn't calculated. Every cell was relaxed as a bicrystal with guests at one of its two boundaries, whose grains could part and slide, and then between perfect crystals as the clean one was. The guests are an ordered array, and not a random one. The dilute guest had no moment over 0.1 μB, so no cell has spin.", "tests": "On 15 ordered grain boundaries in 11 conductors, 25 Å of each crystal in the slab changed the resistance by at most 0.5%. Relaxing a region about 10 Å thicker around each of those boundaries changed its resistance by at most 2%. As a second code, SIESTA with TBtrans repeated 200 of our smaller ordered boundaries in PBEsol, on the same structures and by the same formula. Of those, 95 had a guest, and 183 were drawn at random. It gave no result on 2 more. Our DFT code's whole resistance differed from SIESTA's by a median 1.3%, and by at most 20%. In seven null tests, in which the guest was the host's own atom in a shaken supercell, the resistance came within 1.5% of the clean boundary's, and our margin for a real change is twice that. Without the refined run, what the guests add in the main method moved by a median 0.2% of the clean boundary's resistance, and by at most 3%, in 51 cells of 19 cases. A null test at copper's coherent twin was then 3.6% off, so without that run the margin is 7% at a boundary that reflects under a tenth.", "lab_check": "We found no usable measurement of what a known amount of an impurity adds to a boundary's resistance. On elemental metals' clean boundaries this method missed its lab check, as in earlier studies, since real polycrystals resisted up to several times as much.", "the_dilute_site": {"about": "In r²SCAN, PBEsol and RPBE, on r²SCAN's structures, scaled to each method's lattice, at a fixed length and at 0 K. A negative energy favours the boundary over the guest's lowest site in the bulk. In 20 tests, twice the area moved such an energy by about 0.04 eV on average (3 to 6% of the mean size), and by 0.2 eV at most. The lab check above isn't of these energies.", "sort": "in place of Cu", "distance_from_the_boundary's_plane_A": 0.97, "segregation_energy_eV": {"r²SCAN": -0.22, "PBEsol": -0.21, "RPBE": -0.17}}, "by_coverage": [{"guests_per_nm2": 0.86, "guests'_spacing_along_their_rows_and_between_those_A": [11.6, 10.0], "doubts": ["Some of these results are doubtful; see the notes after them."], "results": {"r²SCAN": {"specific_resistance_fOhm_m2": 0.183, "conductance_per_fOhm_m2": 0.9275, "perfect_crystal's_ballistic_conductance_per_fOhm_m2": 1.12, "percent_of_channels_reflected": 17.0, "percent_that_must_reflect_for_want_of_a_channel_at_the_same_wavevector_of_this_cell": 1.0, "program's_estimate_of_the_k_sum's_error_in_the_conductance_percent": 0.7}, "PBEsol": {"specific_resistance_fOhm_m2": 0.185, "conductance_per_fOhm_m2": 0.9247, "perfect_crystal's_ballistic_conductance_per_fOhm_m2": 1.12, "percent_of_channels_reflected": 17.1, "percent_that_must_reflect_for_want_of_a_channel_at_the_same_wavevector_of_this_cell": 1.0, "program's_estimate_of_the_k_sum's_error_in_the_conductance_percent": 0.7}, "LAK": {"specific_resistance_fOhm_m2": 0.184, "conductance_per_fOhm_m2": 0.9261, "perfect_crystal's_ballistic_conductance_per_fOhm_m2": 1.12, "percent_of_channels_reflected": 17.0, "percent_that_must_reflect_for_want_of_a_channel_at_the_same_wavevector_of_this_cell": 1.0, "program's_estimate_of_the_k_sum's_error_in_the_conductance_percent": 0.7}}, "clean_boundary's_specific_resistance_fOhm_m2": {"r²SCAN": 0.104, "PBEsol": 0.106, "LAK": 0.105}, "added_resistance_fOhm_m2": {"r²SCAN": 0.079, "PBEsol": 0.079, "LAK": 0.079}, "added_as_percent_of_the_clean": {"r²SCAN": 76, "PBEsol": 75, "LAK": 76}, "agreement": "All 3 methods with a value have it raise the resistance, by 75% to 76%.", "in_r²SCAN": {"guest's_neighbours_within_1.25_times_its_shortest_bonds_A": {"Cu": [2.48, 2.52, 2.54, 2.54, 2.58, 2.59, 2.6, 2.62, 2.62, 2.63, 2.63, 2.93, 3.11]}, "widening_over_the_clean_boundary_A": 0.02, "grains'_slide_from_the_start_A": 1.07, "largest_change_in_a_distance_under_3.5_A_from_the_start_A": 0.9, "guest's_Bader_charge_e": 1.38}, "notes_on_the_results": {"doubts": ["From its start at the searched site the grains slid by 1.1 Å, and neighbours' distances changed by up to 0.9 Å. So the boundary has changed its form, and the added resistance includes that.", "In r²SCAN and PBEsol and LAK this cell or the clean one lacks the second, refined self-consistent run, so their difference is less sure."]}}, {"guests_per_nm2": 2.58, "guests'_spacing_along_their_rows_and_between_those_A": [6.7, 5.8], "doubts": ["Some of these results are doubtful; see the notes after them."], "results": {"r²SCAN": {"specific_resistance_fOhm_m2": 0.433, "conductance_per_fOhm_m2": 0.7521, "perfect_crystal's_ballistic_conductance_per_fOhm_m2": 1.11, "percent_of_channels_reflected": 32.5, "percent_that_must_reflect_for_want_of_a_channel_at_the_same_wavevector_of_this_cell": 4.0, "program's_estimate_of_the_k_sum's_error_in_the_conductance_percent": 0.6}, "PBEsol": {"specific_resistance_fOhm_m2": 0.439, "conductance_per_fOhm_m2": 0.7481, "perfect_crystal's_ballistic_conductance_per_fOhm_m2": 1.11, "percent_of_channels_reflected": 32.8, "percent_that_must_reflect_for_want_of_a_channel_at_the_same_wavevector_of_this_cell": 4.0, "program's_estimate_of_the_k_sum's_error_in_the_conductance_percent": 0.6}, "LAK": {"specific_resistance_fOhm_m2": 0.437, "conductance_per_fOhm_m2": 0.7495, "perfect_crystal's_ballistic_conductance_per_fOhm_m2": 1.11, "percent_of_channels_reflected": 32.7, "percent_that_must_reflect_for_want_of_a_channel_at_the_same_wavevector_of_this_cell": 4.0, "program's_estimate_of_the_k_sum's_error_in_the_conductance_percent": 0.7}}, "clean_boundary's_specific_resistance_fOhm_m2": {"r²SCAN": 0.104, "PBEsol": 0.106, "LAK": 0.105}, "added_resistance_fOhm_m2": {"r²SCAN": 0.329, "PBEsol": 0.333, "LAK": 0.332}, "added_as_percent_of_the_clean": {"r²SCAN": 316, "PBEsol": 314, "LAK": 318}, "agreement": "All 3 methods with a value have it raise the resistance, by 314% to 318%.", "in_r²SCAN": {"guest's_neighbours_within_1.25_times_its_shortest_bonds_A": {"Cu": [2.49, 2.51, 2.52, 2.53, 2.57, 2.59, 2.6, 2.61, 2.61, 2.63, 2.63, 2.95, 3.11]}, "widening_over_the_clean_boundary_A": 0.06, "grains'_slide_from_the_start_A": 1.01, "largest_change_in_a_distance_under_3.5_A_from_the_start_A": 0.9, "guest's_Bader_charge_e": 1.38}, "notes_on_the_results": {"doubts": ["From its start at the searched site the grains slid by 1.0 Å, and neighbours' distances changed by up to 0.9 Å. So the boundary has changed its form, and the added resistance includes that.", "In r²SCAN and PBEsol and LAK this cell or the clean one lacks the second, refined self-consistent run, so their difference is less sure."]}}], "the_boundary": {"about": "In r²SCAN, for the clean boundary in the periodic bicrystal. A bond joins atoms within 3.05 Å. An atom is disturbed if its neighbours lie, as a root mean square, over a tenth of the shortest bond from their places in either grain.", "lattice_constants_A": [3.576, 3.576, 3.576], "energy_J_m2": 0.41, "excess_volume_A3_per_A2": 0.11, "repeat's_area_A2": 38.8, "the_boundary's_plane_is": "no mirror or glide plane", "disturbed_atoms_per_nm2": 36.1, "net_bonds_missing_per_nm2": 5.2, "shortest_distances_A": {"bicrystal": {"Cu–Cu": 2.35}, "bulk": {"Cu–Cu": 2.53}}}, "structure_at_2.58_guests_per_nm2": {"guest's_place_among_the_atoms_between_counted_from_0": 33, "repeat_in_the_plane_A": [[6.6894, 0.0, 0.0], [3.3447, 5.7932, 0.0]], "lower_crystal": {"fills_the_heights_below_A": 3.158, "vectors_A": [[0.4778, -2.4828, 0.0], [2.3891, -0.8276, 0.0], [0.9556, -1.1035, 2.0644]], "atoms_A": [["Cu", 5.241, 5.768, 6.254]]}, "atoms_between_A": [["Cu", 0.943, 1.077, 4.188], ["Cu", 3.327, 0.248, 4.188], ["Cu", 9.062, 5.216, 4.19], ["Cu", 4.761, 4.392, 4.189], ["Cu", 7.151, 3.56, 4.192], ["Cu", 2.851, 2.734, 4.191], ["Cu", 5.24, 1.906, 4.192], ["Cu", 6.201, 0.804, 6.248], ["Cu", 3.804, 1.626, 6.249], ["Cu", 5.713, 3.289, 6.252], ["Cu", 1.417, 2.458, 6.259], ["Cu", 7.627, 4.94, 6.258], ["Cu", 3.325, 4.115, 6.258], ["Cu", 5.241, 5.768, 6.26], ["Cu", 4.772, 0.528, 8.307], ["Cu", 4.27, 3.003, 8.312], ["Cu", 6.664, 2.191, 8.315], ["Cu", 3.81, 5.496, 8.318], ["Cu", 2.373, 1.356, 8.324], ["Cu", 6.193, 4.661, 8.326], ["Cu", 8.577, 3.836, 8.335], ["Cu", 5.222, 1.917, 10.373], ["Cu", 3.341, 0.246, 10.373], ["Cu", 9.088, 5.217, 10.379], ["Cu", 0.938, 1.096, 10.386], ["Cu", 4.756, 4.374, 10.385], ["Cu", 2.827, 2.734, 10.415], ["Cu", 7.135, 3.559, 10.422], ["Cu", 6.138, 0.845, 12.411], ["Cu", 7.718, 4.936, 12.428], ["Cu", 3.757, 1.638, 12.447], ["Cu", 3.353, 4.088, 12.506], ["Cu", 5.719, 3.261, 12.523], ["Ti", 5.238, 5.744, 12.547], ["Cu", 8.075, 2.467, 12.55], ["Cu", 6.324, 0.166, 14.67], ["Cu", 2.413, 3.547, 14.672], ["Cu", 6.767, 2.693, 14.674], ["Cu", 4.837, 4.332, 14.683], ["Cu", 4.434, 1.881, 14.702], ["Cu", 7.169, 5.229, 14.712], ["Cu", 2.011, 1.134, 14.735], ["Cu", 4.384, 5.745, 16.755], ["Cu", 8.671, 4.921, 16.755], ["Cu", 5.817, 1.599, 16.756], ["Cu", 3.884, 3.256, 16.76], ["Cu", 6.277, 4.082, 16.761], ["Cu", 3.426, 0.789, 16.78], ["Cu", 1.5, 2.459, 16.787], ["Cu", 3.42, 4.644, 18.823], ["Cu", 5.327, 2.988, 18.824], ["Cu", 5.807, 5.471, 18.824], ["Cu", 7.241, 1.332, 18.827], ["Cu", 4.855, 0.504, 18.83], ["Cu", 2.937, 2.16, 18.836], ["Cu", 7.713, 3.825, 18.838], ["Cu", 2.461, 3.542, 20.892], ["Cu", 4.851, 4.37, 20.892], ["Cu", 7.237, 5.2, 20.897], ["Cu", 6.284, 0.229, 20.894], ["Cu", 1.981, 1.056, 20.896], ["Cu", 4.373, 1.887, 20.892], ["Cu", 6.761, 2.713, 20.893]], "upper_crystal": {"fills_the_heights_above_A": 21.926, "vectors_A": [[1.9113, -1.6552, 0.0], [2.3891, 0.8276, 0.0], [1.4334, -0.2759, 2.0644]], "atoms_A": [["Cu", 7.714, 3.818, 18.829]]}}, "run_times": ["r²SCAN relaxation between two leads, in our DFT code (105 atoms): 12 s on one H200.", "r²SCAN relaxation of a bicrystal and its third vector, in our DFT code, 4 runs (91 to 273 atoms): 132 to 961 s each on 32 vCPUs (AMD EPYC, Intel Xeon).", "r²SCAN relaxation between two leads, in our DFT code, 2 runs (105 to 315 atoms): 274 to 846 s each on 32 vCPUs (AMD EPYC, Intel Xeon).", "r²SCAN transmission in our DFT code, 2 runs (161 to 483 atoms): 295 to 763 s each on one H100.", "PBEsol transmission in our DFT code, 2 runs (161 to 483 atoms): 278 to 610 s each on one H100.", "LAK transmission in our DFT code, 2 runs (161 to 483 atoms): 260 to 2,371 s each on one H100.", "r²SCAN transmission in our DFT code (161 atoms): 1,697 s on 32 vCPUs (Intel Xeon).", "PBEsol transmission in our DFT code (161 atoms): 1,718 s on 32 vCPUs (Intel Xeon).", "LAK transmission in our DFT code (161 atoms): 2,556 s on 32 vCPUs (Intel Xeon)."]}